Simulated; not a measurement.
{"formula": "AgGaSe2", "space_group": "I-42d", "property": "Raman spectrum", "method": {"name": "harmonic modes at Γ, from force constants, Born charges and Raman tensors by perturbation theory in r²SCAN, with Placzek's formula for a powder's areas at 532 nm and 300 K, off resonance", "program": "The DFT code, with our own scripts for the modes, their symmetries and their areas", "known_error": "In our tests on 40 insulators, half of 110 measured Raman lines were met within 1.4%, and nine in ten within 7%."}, "notes": ["Strongest means of largest area. Widths aren't calculated, and a narrow line may stand taller.", "Stability away from Γ wasn't calculated.", "The remaining notes are on the crystal's structure and ground state.", "r²SCAN puts Cu's and Ag's filled d levels too high, so such a compound's gap is typically 0.6 to 1.1 eV too narrow, and can close."], "caution": "Some of these results are doubtful; see the notes after them.", "structure": {"cell": {"a": 6.016, "c": 10.995}, "sites": [["Ag", "4a", 0, 0, 0], ["Ga", "4b", 0, 0, 0.5], ["Se", "8d", 0.2823, 0.25, 0.125]], "relaxed_in": "r²SCAN", "starting_structure": "a measured one from the Crystallography Open Database"}, "values": {"lines_allowed_by_symmetry": 13, "strongest_line_cm-1": null, "strongest_line_percent_of_area": null, "strongest_line_efficiency_1e-9_per_cm_per_sr": null, "total_efficiency_1e-9_per_cm_per_sr": null, "lines": [{"frequency_cm-1": 25, "symmetry": "E", "area_percent_of_strongest": null, "kinetic_energy_and_motion": "Ag 66%, Se 30%"}, {"frequency_cm-1": 54, "symmetry": "B2", "area_percent_of_strongest": null, "kinetic_energy_and_motion": "Ag 50%, Ga 29%, Se 21%"}, {"frequency_cm-1": 130, "symmetry": "E", "area_percent_of_strongest": null, "kinetic_energy_and_motion": "Ag 36%, Se 35%, Ga 29%"}, {"frequency_cm-1": 147, "symmetry": "B2", "area_percent_of_strongest": null, "kinetic_energy_and_motion": "Se 72%, Ag 18%"}, {"frequency_cm-1": 154, "symmetry": "E", "area_percent_of_strongest": null, "kinetic_energy_and_motion": "Se 69%, Ag 29%"}, {"frequency_cm-1": 172, "symmetry": "A1", "area_percent_of_strongest": null, "kinetic_energy_and_motion": "Se 100%"}, {"frequency_cm-1": 237, "symmetry": "E", "area_percent_of_strongest": null, "kinetic_energy_and_motion": "Ga 58%, Se 42%; stretches Ga–Se"}, {"frequency_cm-1": 238, "symmetry": "B2", "area_percent_of_strongest": null, "kinetic_energy_and_motion": "Se 60%, Ga 40%; stretches Ga–Se"}, {"frequency_cm-1": 240, "symmetry": "E", "area_percent_of_strongest": null, "kinetic_energy_and_motion": "Ga 51%, Se 49%; stretches Ga–Se"}], "other_lines_cm-1": [55, 81, 154, 233], "optical_modes_by_where_symmetry_allows_them": {"Raman": "A1 + 3B1", "Raman and infrared": "3B2 + 6E", "neither Raman nor infrared": "2A2"}, "mean_electronic_permittivity": 7.77}, "measured": ["The measured highest infrared-active phonon that isn't an LO mode is 252 cm⁻¹, by infrared spectroscopy (Camassel et al., Physical Review B, 1990).", "A measured frequency includes anharmonicity, which a harmonic one leaves out, and a mode that the measurement doesn't see can lie higher.", "Measured: electronic permittivity 6.8 (298 K).", "Measured: electronic permittivity 6.8 (chalcopyrite)."], "ground_state": {"method": "r²SCAN", "program": "dft", "energy_above_hull_meV_per_atom": 0, "magnetic_order": "none"}, "notes_on_the_results": {"notes": ["Of the 13 lines, 9 are described in full.", "The program's own bound on the numerical error of the Raman tensors, in r²SCAN, stayed over a quarter of their largest entry on the meshes that were tried. That happens where the bands are light and the gap is narrow, and here the gap on the k-mesh is about 0.8 eV. So the lines' areas are unsettled, and nothing that rests on them counts as a value.", "Its lines under 50 cm⁻¹ aren't counted among the strongest, in the shares or in the efficiencies. They lie close to the laser's own line, and their areas go nearly as the inverse square of an unsure frequency. As calculated, and in percent of the strongest line above 50 cm⁻¹, the area is 1 at 25 cm⁻¹.", "By the unsettled areas, the line of largest area above 50 cm⁻¹, at 172 cm⁻¹ and of symmetry A1, has an efficiency of 7125 × 10⁻⁹ per cm and steradian, and 66% of the area of all the transverse lines above 50 cm⁻¹. Together, they have 10819 in the same unit.", "The Raman tensors hadn't settled with the k-points and the real-space grids. The DFT code bounds their error by 61% of the largest entry, and a strength goes as their square.", "With a least direct gap of only 0.84 eV in r²SCAN, the Raman strengths are rough, and in our test a gap of 1.2 eV gave ZnO the wrong strongest line. They grow fast as a gap narrows, so any error in the gap shows in them, and a laser of 2.33 eV that is near the real gap, or above it, gives other strengths, by resonance.", "Polar modes are given at their transverse frequencies, with only the Raman area that is scattered near those. Their longitudinal and oblique waves scatter at other frequencies, up to 263 cm⁻¹, and are left out of the lines, the total and the shares."]}, "run_times": {"this_property": ["r²SCAN DFPT Γ-point phonons, permittivity and Born charges with their ground state (8 atoms, 5×5×5 k-mesh, 10×10×10 k-mesh for the field's response in a reduced basis): 6.1 min on 16 vCPUs (AMD EPYC).", "r²SCAN DFPT Raman tensors and χ⁽²⁾ with their ground state, 3 runs (8 atoms): from 8.5 min (4×4×4 k-mesh, 6×6×6 k-mesh for the field's response in a reduced basis) to 84 min (7×7×7 k-mesh, 1,200-point k-mesh for the field's response in a reduced basis) on 16 vCPUs, summing to 2.9 h.", "Together these used 48 vCPU-hours."]}}